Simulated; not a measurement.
{"formula": "MoO3", "space_group": "Pna2_1", "property": "large polarons", "method": {"name": "r²SCAN, by Fröhlich's model and Feynman's solution of it, from the band masses, the Born charges and the vibrations at Γ", "program": "dft", "known_error": "In our tests on six simple semiconductors and halides, the electrons' coupling lay within 20% of the value that follows from measurements in five (listed by Devreese, arXiv:cond-mat/0004497) and was half of it in CuCl (whose measured phonon we took from memory), and holes, edges of d or f bands and compounds of Pb, Bi or Po weren't tested."}, "notes": ["Masses are in electron masses, at the polar phonons' energy from each band edge, and α is the Fröhlich coupling. The model leaves out short-range forces, which can trap a carrier whatever its α.", "Here k is in the reciprocal vectors of the cell that is given.", "The remaining notes are on the crystal's structure and ground state.", "The gap in r²SCAN is typically 20 to 30% too narrow, by our tests."], "values": {"electron_frohlich_coupling": 1.83, "electron_polaron_binding_meV": 137, "electron_polaron_mass_m_e": 1.2, "hole_frohlich_coupling": null, "hole_polaron_binding_meV": null, "hole_polaron_mass_m_e": null, "mean_longitudinal_polar_phonon_meV": 75}, "structure": {"cell": {"a": 5.587, "b": 5.423, "c": 7.164}, "sites": [["Mo", "4a", 0.0834, 0.006, 0], ["O", "4a", 0.0083, 0.9309, 0.2479], ["O", "4a", 0.1987, 0.2867, 0.4594], ["O", "4a", 0.2512, 0.7711, 0.5362]], "relaxed_in": "r²SCAN", "starting_structure": "a calculated one from the Alexandria database"}, "ground_state": {"method": "r²SCAN", "program": "dft", "energy_above_hull_meV_per_atom": 0, "magnetic_order": "none"}, "notes_on_the_results": {"notes": ["ε∞ is 5.30 and ε₀ is 48.4, and 1/ε∞ − 1/ε₀, as a mean over directions, is 0.153. The longitudinal polar modes that screen most lie between 32 and 122 meV. One mean stands for them only roughly.", "Electrons, at a point near k = (0.5, 0.5, 0.13): the conductivity mass is 0.79, and α uses ⟨√m⟩² = 0.71. Summed over the polar modes, α is 1.83, and with a mean phonon of 73 meV the length √(ħ/2mω) is 8.6 Å. The polaron is bound by 137 meV, and its mass is 1.2. With the band's anisotropy, the coupling adds to the polaron's mass, to first order, as α = 2.15 would in a round band. By direction and band, the masses run from about 0.33 to 1.4 or more, so one mass stands for them only roughly. Another valley at Γ, 0.08 eV further from the gap, is left out.", "Holes, at Γ: the conductivity mass is 3.8, and α uses ⟨√m⟩² = 4.9. Summed over the polar modes, α is 4.77, and with a mean phonon of 75 meV the length √(ħ/2mω) is 3.2 Å. The polaron is bound by 383 meV, and its mass is 14. By direction and band, the masses run from about 2.1 to 13 or more, so one mass stands for them only roughly. So heavy a carrier, with so short a length, may really be a small polaron, which this model doesn't describe. Many carriers would lie further from the edge than the band was followed, so the conductivity mass and the polaron's mass are rough. The band is no ellipsoid, and by a rough estimate its warping could change the polaron's mass by over a fifth. None of these numbers for the holes counts as a value, since in r²SCAN another valley, or a flat stretch of the band, lies within 0.05 eV of their edge, and the model leaves that out.", "Each band within 0.12 eV of an edge is calculated out to 0.4 Å⁻¹ from it, and interpolated smoothly between the calculated directions. The conductivity mass is from the carriers' mean squared speed in those bands, by Boltzmann's weights. Their kT is set to two fifths of the phonons' energy, so that a parabolic band's current would be carried at that energy.", "For the coupling and the range of masses, a band is taken as a parabola in each direction, which understates α and the polaron's mass where it flattens further out. Where it doesn't reach the phonons' energy, the parabola is fitted where it comes nearest to that, and is rough. In the coupling, a split-off band counts by its Boltzmann factor at 300 K, or is left out if it's over 0.04 eV away and flat in some direction. A polaron's mass is the conductivity mass times the factor that Feynman's whole solution gives for the ellipsoid that best fits its band."]}, "run_times": {"this_property": ["r²SCAN DFPT Γ-point phonons, permittivity and Born charges with their ground state (16 atoms, 72 k-points, further k-points of its own for the field's response): 51 s on 16 vCPUs (AMD EPYC).", "r²SCAN DFPT Γ-point phonons with their ground state (16 atoms, 280 k-points): 91 s on 16 vCPUs (AMD EPYC).", "r²SCAN single point with band energies (16 atoms, 48 k-points, bands at 105 k-points): 10 s on 16 vCPUs (AMD EPYC).", "r²SCAN single point with band energies, 4 runs (16 atoms, 48 k-points): from 12 s (bands at 1 k-point) to 24 s (bands at 56 k-points) on 4 vCPUs (AMD EPYC), summing to 67 s.", "Together these used 45 vCPU-minutes."]}}